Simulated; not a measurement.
{"material": "amorphous SiO₂/largely crystalline HfO₂ with an oxide layer of 50% Gd and 50% Tm", "family": "dipole layers between amorphous silica and largely crystalline hafnia", "design": {"dopant": "Tm", "codopant": "Gd", "share": 50}, "added_cations_1e14_per_cm2": {"Gd": 3.63, "Tm": 3.63}, "method": "Learned potentials made this structure. NEP89 quenched the two films, and PET-MAD relaxed them, and then, with every mass set to 25 u, melted the middle of the stack at 5000 K, held it at 3200 K for 4.5 ps, cooled it to 1400 K in 9 ps and then to 100 K, and relaxed it. r²SCAN in VASP at 420 eV (PAW, Γ point, dipole correction) then relaxed it for up to 12 steps, towards 0.12 eV/Å. Atoms tagged 0 stayed where the potentials put them, and those tagged 2 moved as one body. A threshold shift is the vacuum step of a blank, which is the same stack with a layer of HfO₂, less this stack's. The learned potential is poor for open 4f shells, so it melted Y in place of Gd, and only the DFT relaxation tells the two apart. There Gd is trivalent, with its 4f electrons held in the core, so their levels are left out of the gap. The learned potential is poor for open 4f shells, so it melted Lu in place of Tm, and only the DFT relaxation tells the two apart. There Tm is trivalent, with its 4f electrons held in the core, so their levels are left out of the gap. Our DFT code has no PAW file of Eu, Gd or Yb with 4f in the core, so VASP calculated these cells. The undoped ones are our DFT code's.", "check_against_measurements": "This method missed its check: for six elements, differences between mean shifts were 0.32 V off, where 0.25 was allowed and predicting no change gives 0.44. That supports a large change's direction, and not its size. The other quantities are unchecked. Measured with Gd alone, in other stacks: about −0.35 V from a cap of unknown dose, though +0.11 V without the gate's silicon overlayer (Caraveo-Frescas et al., Applied Physics Letters, 2012). No measured shift was compared for Tm.", "limits": "There is no silicon channel, gate metal or fixed charge, and the layer was put at the interface by hand. The potentials have no explicit long-range electrostatics. PET-MAD's energies favour large dipoles more than r²SCAN's do, so it probably exaggerates differences between layers. The slab's free faces can set its gap. The melt's height is fixed by an assumed volume for each oxide, which the added thickness mostly repeats.", "note": "This is one small glass. Its step scatters from glass to glass by 0.6 to 1.2 V, depending on the layer, so only the mean of many is a prediction. A state's shares are of its weight inside VASP's PAW spheres, and another division would give other shares.", "caution": "Some of these results are doubtful; see the notes after them.", "zero_of_the_shifts": "The blank only adds HfO₂ to HfO₂, which should shift nothing, yet its vacuum step lies 0.26 ± 0.05 V from that of the stack with no layer, for an unknown cause. So the zero of these shifts is unsure by about that much, and those from the blank were mostly more negative than the measured ones.", "threshold_shift_of_all_cells_V": {"mean": -0.281, "standard_error": 0.082, "cells": 128, "mean_from_the_stack_with_no_layer": -0.016}, "r2SCAN": {"vacuum_step_hafnia_less_silica_eV": -1.905, "slab_gap_eV": 3.435, "highest_filled_state_shares": {"O": 0.93, "Si": 0.01, "Hf": 0.0, "Tm": 0.02, "Gd": 0.04}, "lowest_empty_state_shares": {"O": 0.15, "Si": 0.0, "Hf": 0.85, "Tm": 0.0, "Gd": 0.0}, "threshold_shift_V": 0.283, "largest_force_left_eV_per_angstrom": 0.311, "dopants": {"Gd": {"effective_coordination_number": 4.93, "oxygen_bond_angstrom": 2.261, "share_of_its_oxygens_on_Si": 0.68, "share_of_its_oxygens_on_Hf": 0.37}, "Tm": {"effective_coordination_number": 4.9, "oxygen_bond_angstrom": 2.205, "share_of_its_oxygens_on_Si": 0.72, "share_of_its_oxygens_on_Hf": 0.28}}, "Si_O_Si_bridges": 38, "oxygens_on_one_Si": 19, "O_O_bonds": 0}, "structure_from_the_learned_potentials": {"cell_angstrom": [10.5, 10.5, 29.0], "elements": "O Si O Si O O O Si Si Si Si O O O O O O O Si O O O O O O O O Si Si O O O Si Si Si Si O O O O O Si O Si Si O O Si O O O Si Si Si O O Si O O O O O O O O O O Si Si O O Si O O O O Hf O Hf O Hf O O O O O O O Hf O O O O Hf O Hf Hf Hf Hf Hf O O O O O O O O Hf Hf O O O O O O O O Hf Hf O O Hf O Hf O O Hf O Hf O Hf O O Hf O Hf O Hf Hf O Hf O O O O O O Tm Gd Tm Gd O O O O O Tm Gd O O Tm O Gd", "tags": "11100011011101111000110011011101001011001111000111100000000100000100000112211211111112122112122122112222121111211122211212222222211211212212112211111111111111111111", "positions_angstrom": [[6.866, 6.191, 13.776], [3.331, 4.351, 13.604], [6.963, 2.337, 10.136], [8.991, 2.382, 6.303], [5.299, 9.043, 7.202], [9.316, 6.219, 5.217], [8.112, 0.975, 12.049], [7.974, 6.389, 15.023], [4.609, 7.704, 7.785], [9.997, 7.132, 10.906], [6.735, 1.874, 11.723], [10.141, 2.749, 11.493], [9.418, 9.768, 7.565], [8.036, 5.919, 19.379], [6.886, 5.652, 9.605], [8.811, 7.756, 11.799], [4.291, 5.186, 9.558], [3.86, 3.095, 8.091], [1.38, 1.75, 6.662], [6.755, 5.609, 5.21], [8.937, 5.116, 14.878], [4.895, 7.639, 9.367], [10.026, 8.776, 5.216], [5.055, 3.831, 5.951], [5.287, 8.276, 13.877], [9.077, 0.95, 9.689], [8.08, 2.36, 7.657], [5.437, 6.236, 10.048], [5.611, 9.71, 14.75], [0.69, 8.921, 13.663], [10.437, 7.407, 7.415], [5.454, 0.942, 11.792], [5.292, 5.45, 5.883], [2.692, 6.386, 6.234], [2.872, 1.223, 9.254], [8.342, 5.941, 8.843], [5.388, 6.619, 11.639], [9.536, 5.776, 9.917], [0.071, 2.704, 6.576], [8.96, 0.892, 5.599], [1.935, 4.038, 9.546], [9.529, 1.319, 11.24], [9.789, 0.332, 14.438], [0.6, 0.022, 13.485], [9.948, 10.167, 6.067], [8.339, 5.241, 7.402], [8.464, 3.611, 5.384], [7.684, 1.46, 8.966], [5.796, 9.523, 16.35], [10.449, 0.141, 11.951], [9.876, 2.682, 16.578], [4.161, 2.634, 6.569], [5.199, 0.071, 7.717], [8.218, 5.172, 5.783], [0.951, 0.298, 6.064], [2.693, 2.35, 5.897], [10.4, 7.28, 5.784], [2.547, 5.174, 7.327], [3.906, 0.121, 8.696], [10.393, 8.363, 9.816], [8.208, 7.57, 8.684], [5.4, 6.366, 7.25], [3.919, 6.022, 5.2], [6.625, 0.3, 8.425], [1.715, 1.569, 8.226], [2.678, 1.324, 10.773], [4.995, 1.237, 6.591], [9.597, 8.398, 8.415], [3.162, 4.442, 8.655], [3.12, 7.67, 7.128], [1.366, 6.71, 5.383], [5.432, 6.797, 13.239], [1.41, 9.788, 16.349], [1.698, 9.692, 23.796], [1.699, 6.194, 23.8], [8.72, 7.832, 14.96], [4.068, 4.415, 19.715], [1.697, 2.691, 23.796], [6.303, 9.631, 18.297], [10.468, 6.294, 20.115], [3.728, 1.039, 19.663], [2.685, 9.759, 19.964], [10.266, 0.722, 18.152], [2.773, 5.942, 19.491], [10.446, 2.606, 20.104], [4.104, 4.444, 21.786], [4.364, 0.236, 14.51], [9.353, 4.45, 21.785], [2.849, 7.942, 23.372], [5.18, 9.676, 20.055], [1.969, 2.848, 16.391], [9.357, 7.942, 21.787], [5.067, 7.844, 18.178], [2.846, 0.942, 23.369], [6.624, 0.944, 21.983], [1.138, 6.407, 18.338], [0.263, 9.692, 22.266], [5.514, 6.194, 22.271], [3.797, 7.949, 19.693], [9.008, 8.011, 19.637], [9.35, 0.948, 21.784], [1.378, 4.444, 21.982], [9.39, 9.696, 23.734], [9.388, 2.696, 23.736], [5.276, 6.212, 20.147], [9.391, 6.194, 23.742], [3.277, 3.715, 12.118], [7.063, 10.263, 14.284], [1.243, 9.696, 18.45], [9.351, 4.41, 19.712], [6.628, 4.445, 21.98], [2.36, 0.884, 18.086], [7.597, 8.051, 18.142], [4.113, 3.172, 14.449], [4.1, 0.943, 21.786], [6.95, 6.193, 23.799], [4.14, 9.695, 23.744], [1.049, 6.293, 16.329], [6.354, 2.539, 18.179], [8.095, 0.944, 23.368], [7.601, 0.778, 17.986], [4.14, 6.191, 23.74], [8.1, 7.943, 23.37], [1.383, 7.943, 21.98], [2.846, 4.441, 23.37], [6.947, 2.696, 23.797], [6.63, 7.942, 21.982], [5.51, 2.695, 22.27], [6.949, 9.692, 23.797], [8.982, 0.902, 19.667], [10.423, 9.64, 20.135], [5.511, 9.692, 22.271], [5.248, 2.644, 20.136], [7.886, 9.719, 19.94], [0.261, 2.694, 22.267], [7.995, 2.889, 19.368], [8.098, 4.444, 23.37], [1.375, 0.943, 21.98], [0.942, 2.472, 18.034], [0.263, 6.195, 22.27], [2.728, 2.934, 19.416], [6.419, 6.347, 18.21], [4.105, 7.949, 21.789], [4.137, 2.693, 23.738], [6.963, 6.019, 16.284], [1.78, 4.663, 13.882], [6.669, 3.084, 12.788], [0.717, 6.453, 11.661], [8.62, 9.33, 13.15], [0.39, 4.347, 15.526], [0.331, 8.148, 15.574], [1.112, 4.354, 11.449], [4.389, 5.644, 13.84], [5.018, 1.012, 18.114], [10.319, 8.045, 18.05], [0.282, 4.494, 18.24], [6.832, 2.696, 16.236], [3.725, 1.593, 12.671], [6.215, 4.005, 14.604], [1.859, 0.971, 13.794], [2.377, 8.012, 18.226], [2.77, 0.912, 15.83], [5.43, 4.428, 18.146], [8.492, 1.199, 15.958]]}, "structure_after_r2SCAN": {"cell_angstrom": [10.5, 10.5, 29.0], "elements": "O Si O Si O O O Si Si Si Si O O O O O O O Si O O O O O O O O Si Si O O O Si Si Si Si O O O O O Si O Si Si O O Si O O O Si Si Si O O Si O O O O O O O O O O Si Si O O Si O O O O Hf O Hf O Hf O O O O O O O Hf O O O O Hf O Hf Hf Hf Hf Hf O O O O O O O O Hf Hf O O O O O O O O Hf Hf O O Hf O Hf O O Hf O Hf O Hf O O Hf O Hf O Hf Hf O Hf O O O O O O Tm Gd Tm Gd O O O O O Tm Gd O O Tm O Gd", "tags": "11100011011101111000110011011101001011001111000111100000000100000100000112211211111112122112122122112222121111211122211212222222211211212212112211111111111111111111", "positions_angstrom": [[6.662, 6.028, 13.689], [3.167, 4.128, 13.55], [6.897, 2.287, 10.123], [8.991, 2.382, 6.303], [5.299, 9.043, 7.202], [9.316, 6.219, 5.217], [7.935, 0.769, 11.964], [7.724, 6.121, 14.955], [4.609, 7.704, 7.785], [10.032, 7.051, 10.87], [6.573, 1.719, 11.65], [9.943, 2.638, 11.663], [9.418, 9.768, 7.565], [7.487, 5.442, 19.19], [6.896, 5.652, 9.614], [8.784, 7.576, 11.736], [4.294, 5.161, 9.526], [3.86, 3.095, 8.091], [1.38, 1.75, 6.662], [6.755, 5.609, 5.21], [8.606, 4.788, 14.788], [4.905, 7.628, 9.364], [10.026, 8.776, 5.216], [5.055, 3.831, 5.951], [4.984, 8.053, 13.778], [9.052, 0.94, 9.675], [8.08, 2.36, 7.657], [5.425, 6.202, 10.012], [5.336, 9.429, 14.646], [0.742, 8.645, 13.466], [10.437, 7.407, 7.415], [5.275, 0.803, 11.664], [5.292, 5.45, 5.883], [2.692, 6.386, 6.234], [2.809, 1.136, 9.277], [8.342, 5.941, 8.843], [5.246, 6.478, 11.594], [9.569, 5.717, 9.864], [0.071, 2.704, 6.576], [8.96, 0.892, 5.599], [1.917, 4.006, 9.51], [9.405, 1.203, 11.264], [9.582, -0.163, 14.365], [0.454, -0.276, 13.419], [9.948, 10.167, 6.067], [8.339, 5.241, 7.402], [8.464, 3.611, 5.384], [7.667, 1.457, 8.948], [5.507, 9.129, 16.219], [10.291, -0.019, 11.913], [9.489, 2.236, 16.336], [4.161, 2.634, 6.569], [5.199, 0.071, 7.717], [8.218, 5.172, 5.783], [0.951, 0.298, 6.064], [2.693, 2.35, 5.897], [10.4, 7.28, 5.784], [2.547, 5.174, 7.327], [3.906, 0.121, 8.696], [10.399, 8.317, 9.818], [8.208, 7.57, 8.684], [5.4, 6.366, 7.25], [3.919, 6.022, 5.2], [6.625, 0.3, 8.425], [1.715, 1.569, 8.226], [2.485, 1.145, 10.78], [4.995, 1.237, 6.591], [9.597, 8.398, 8.415], [3.162, 4.442, 8.655], [3.12, 7.67, 7.128], [1.366, 6.71, 5.383], [5.216, 6.578, 13.179], [1.121, 9.364, 16.232], [1.108, 9.209, 23.568], [1.109, 5.711, 23.573], [8.515, 7.535, 14.889], [3.53, 3.942, 19.491], [1.106, 2.209, 23.569], [5.807, 9.135, 18.174], [9.909, 5.811, 19.923], [3.162, 0.59, 19.462], [2.159, 9.271, 19.743], [9.636, 0.217, 17.886], [2.245, 5.462, 19.261], [9.88, 2.112, 19.878], [3.513, 3.962, 21.559], [4.133, -0.002, 14.443], [8.762, 3.967, 21.558], [2.258, 7.46, 23.144], [4.628, 9.236, 19.856], [1.605, 2.466, 16.357], [8.766, 7.459, 21.56], [4.544, 7.382, 17.972], [2.255, 0.46, 23.141], [6.034, 0.462, 21.756], [0.597, 5.925, 18.142], [-0.328, 9.209, 22.039], [4.923, 5.711, 22.043], [3.254, 7.464, 19.469], [8.497, 7.52, 19.436], [8.759, 0.466, 21.556], [0.788, 3.962, 21.754], [8.799, 9.213, 23.507], [8.797, 2.214, 23.509], [4.728, 5.738, 19.936], [8.801, 5.711, 23.515], [3.168, 3.491, 12.068], [6.793, 9.984, 14.189], [0.708, 9.218, 18.266], [8.785, 3.937, 19.503], [6.038, 3.963, 21.753], [1.706, 0.476, 18.03], [7.062, 7.569, 18.008], [3.892, 2.955, 14.442], [3.509, 0.461, 21.559], [6.36, 5.711, 23.572], [3.55, 9.212, 23.517], [0.66, 5.825, 16.166], [5.801, 2.063, 17.972], [7.504, 0.462, 23.141], [6.985, 0.328, 17.938], [3.55, 5.709, 23.512], [7.509, 7.46, 23.143], [0.793, 7.461, 21.753], [2.255, 3.959, 23.143], [6.356, 2.213, 23.57], [6.04, 7.46, 21.755], [4.919, 2.212, 22.043], [6.359, 9.21, 23.57], [8.43, 0.42, 19.475], [9.871, 9.194, 19.932], [4.921, 9.21, 22.044], [4.705, 2.157, 19.915], [7.359, 9.22, 19.765], [-0.33, 2.212, 22.04], [7.451, 2.451, 19.148], [7.507, 3.962, 23.142], [0.784, 0.46, 21.752], [0.368, 2.036, 17.841], [-0.328, 5.712, 22.043], [2.194, 2.488, 19.292], [5.891, 5.88, 18.028], [3.515, 7.467, 21.562], [3.546, 2.211, 23.511], [6.638, 5.665, 16.157], [1.612, 4.478, 13.772], [6.517, 2.871, 12.764], [0.736, 6.352, 11.63], [8.342, 9.188, 12.955], [0.086, 3.879, 15.251], [0.183, 7.744, 15.255], [0.998, 4.202, 11.384], [4.195, 5.428, 13.783], [4.339, 0.607, 17.798], [9.81, 7.561, 17.878], [-0.287, 4.038, 18.049], [6.516, 2.23, 16.131], [3.546, 1.365, 12.672], [6.039, 3.739, 14.612], [1.626, 0.753, 13.83], [1.825, 7.533, 18.057], [2.545, 0.556, 15.88], [4.917, 3.975, 17.919], [8.165, 0.605, 15.942]]}, "notes_on_the_results": {"known_limit": "Where our DFT code holds a lanthanide's 4f shell in the core, it uses pslibrary's PAW files with an added f projector. That projector was set by agreement with VASP, so a repeat in VASP isn't wholly independent. "}, "run_times": ["melt and quench of 2 cells with the learned potential PET-MAD, 64 runs (164 atoms): 3,252 to 5,712 s each on 4 vCPUs (AMD EPYC, Intel Xeon).", "r²SCAN relaxation in VASP, 128 runs (164 atoms): 1,380 to 11,804 s each on 16 vCPUs (AMD EPYC, Intel Xeon).", "HSE06 single point in VASP, 4 runs (164 atoms): 1,364 to 2,276 s each on 16 vCPUs (AMD EPYC)."]}